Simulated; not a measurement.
{"formula": "CoSO4", "space_group": "Pnma", "property": "surface energy and band edges", "of": {"face": "(1 0 0)", "termination": "O, with S at 1.50 Å and 3 O at 1.96 Å beneath it as cut"}, "method": {"name": "r²SCAN+U (U = 2.3 eV on Co) on a slab, with HSE06 for the band edges that are marked so", "program": "dft", "known_error": "Magnets with a gap are untested, and on ten faces of other crystals ionisation energies were on average 0.8 eV too low in r²SCAN and 0.4 eV off in HSE06, and up to 1.7 and 1.1 too low. No slab in those tests had a U."}, "notes": ["The slab was started in the crystal's magnetic order, and no other was tried at the face.", "The band edges are the crystal's own, and leave out the face's states in the gap.", "The moments are sizes, for each element's outermost atoms, however deep those lie. Each is within a sphere whose radius is about 0.4 of its atom's shortest bond, so a change in that bond at the face changes the value by that alone.", "The cut isn't flat, but goes round some atoms.", "The cut breaks 12.6 Co–O (2.11 Å) bonds per nm², for the two new faces together.", "The slab is bare and stoichiometric. A learned potential (PET-OMat) chose its cut and starting positions, from which r²SCAN+U relaxed it, with its middle held. A reconstruction may have been missed.", "The remaining notes are on the crystal's structure and ground state.", "In our tests on oxides, the gap in r²SCAN with a U missed measured ones by 0.5 eV on average, and was about as often too wide as too narrow.", "r²SCAN+U can choose the wrong magnetic order, or give one to a crystal that really has none."], "caution": "Some of these results are doubtful; see the notes after them.", "structure": {"cell": {"a": 8.637, "b": 6.693, "c": 4.745}, "sites": [["Co", "4a", 0, 0, 0], ["S", "4c", 0.1792, 0.25, 0.4784], ["O", "4c", 0.1259, 0.25, 0.7762], ["O", "4c", 0.3533, 0.25, 0.4621], ["O", "8d", 0.1259, 0.0665, 0.341]], "relaxed_in": "r²SCAN+U (U = 2.3 eV on Co)", "starting_structure": "a measured one from the Crystallography Open Database", "slab": {"atoms": 72, "thickness_A": 25.9, "surface_cell": {"a": 4.74, "b": 6.69, "gamma": 90.0}}}, "values": {"surface_energy_J_per_m2": 0.83, "ionisation_energy_eV": 9.69, "electron_affinity_eV": 5.9, "ionisation_energy_hse06_eV": 10.38, "electron_affinity_hse06_eV": 5.36, "gap_at_face_eV": 3.12, "filled_surface_states_above_valence_top_eV": 0.68, "tensile_surface_stress_averaged_over_directions_N_per_m": 0.7, "outer_atoms_move_out_from_slab_middle_A": {"O": -0.05}, "moment_within_spheres_of_topmost_atoms_μB": {"Co": 2.53}, "their_moment_within_spheres_in_the_crystal_μB": {"Co": 2.61}}, "ground_state": {"method": "r²SCAN+U", "program": "dft", "energy_above_hull_meV_per_atom": 0, "magnetic_order": "antiferromagnetic"}, "notes_on_the_results": {"notes": ["In HSE06 the crystal and the slab may have their open shells in different states, so its band edges are less sure.", "In the slab's middle, the orbitals that have a U started from the crystal's own filling. Near its faces they went on from a thinner slab's, which had started from that too. The free atoms were slightly shaken. Some or all of the outer Co ions ended in another filling than the crystal's. The outer ions' other fillings weren't searched, and one may lie lower.", "Another cut of this face gives 0.91 J/m²."]}, "run_times": {"this_property": ["The learned potential PET-OMat, first guess at the structure, which DFT may not use (24 atoms): 7 s on 4 vCPUs (Intel Xeon).", "The learned potential PET-OMat, screening and relaxations of candidate slabs, 4 runs: from 2.0 min (at most 96 atoms, 1 face) to 8.8 min (at most 96 atoms, 12 faces) on 16 vCPUs, summing to 19 min.", "r²SCAN+U relaxation in a fixed cell, 11 runs (spin-polarised): from 39 s (24 atoms, 45 k-points, 6 steps) to 4.3 min (72 atoms, 12 k-points, cell with vacuum, 8 steps) on 16 vCPUs (AMD EPYC), summing to 29 min.", "r²SCAN+U single point, 15 runs (spin-polarised): from 11 s (24 atoms, 45 k-points) to 3.0 min (120 atoms, 9 k-points, cell with vacuum) on 16 vCPUs (AMD EPYC), summing to 14 min.", "r²SCAN+U single point with band energies, 5 runs (spin-polarised): from 11 s (24 atoms, 45 k-points, bands at 1 k-point) to 6.6 min (120 atoms, 9 k-points, bands at 20 k-points, cell with vacuum) on 16 vCPUs (AMD EPYC), summing to 17 min.", "r²SCAN+U single point with band energies (24 atoms, 24 k-points, bands at 1 k-point, spin-polarised): 20 s on 4 vCPUs (AMD EPYC).", "HSE06 single point with band energies (24 atoms, 24 k-points, bands at 3 k-points, spin-polarised): 99 s on 16 vCPUs (AMD EPYC).", "HSE06 single point, unfinished (72 atoms, 4 k-points, spin-polarised, cell with vacuum): 5.0 h on 16 vCPUs (AMD EPYC).", "HSE06 single point, 3 runs (48 atoms, 6 k-points, spin-polarised, cell with vacuum): 43 min to 2.2 h each on 16 vCPUs (AMD EPYC), summing to 4.2 h.", "Together these used 168 vCPU-hours.", "These runs were for 4 cuts of its faces together."]}}